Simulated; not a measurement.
{"formula": "Y4Ir3Au", "space_group": "P4/mmm", "property": "Mössbauer parameters", "of": {"nucleus": "193Ir"}, "method": {"name": "r²SCAN", "program": "our DFT code", "known_error": "In our tests its isomer shifts missed 7 measured ones by 0.12 mm/s on average, of a range of 2.5, but none was in an alloy."}, "notes": ["The parameters are for atoms at rest. They are calculated with harder PAW data than usual. Velocities are for the γ ray of 73 keV. The splitting has the sign of eQVzz, for the ground level's tabulated quadrupole moment Q of +751 mb (Stone, IAEA, INDC(NDS)-0833, 2021). A site's number counts its element's sites in the structure's order.", "The hyperfine field rests on the calculated magnetic order, leaves out its orbital and dipolar parts, which can be as large, and isn't given as a value. It has hardly been tested at this nucleus, and may be several times off.", "The isomer shift is against Ir metal, from the density at the nucleus by a straight line that is fitted to the measured shifts of 7 sites. So few sites make the known error itself unsure, and five of them are complex ions, which we calculated in salts of our own choice. We have compared this nucleus's splitting with measurement in only one oxide, where they agreed.", "Spin–orbit coupling is left out, which can move the gradients at and beside Ir and Au. In our tests it moved some heavy elements' by next to nothing, and Bi's in Bi₂Se₃ by over half.", "In our repeats, our DFT code's and VASP's largest splittings of this nucleus differed by over a quarter in 8 of 34 crystals.", "The remaining notes are on the crystal's structure and ground state.", "The magnetic orders were compared without spin–orbit coupling, which is strong on Ir, and can change which is lowest."], "caution": "Some of these results are doubtful; see the notes after them.", "structure": {"cell": {"a": 4.889, "c": 6.916}, "sites": [["Y", "4i", 0, 0.5, 0.2444], ["Ir", "1a", 0, 0, 0], ["Ir", "1b", 0, 0, 0.5], ["Ir", "1c", 0.5, 0.5, 0], ["Au", "1d", 0.5, 0.5, 0.5]], "relaxed_in": "r²SCAN", "starting_structure": "a calculated one from the Alexandria database"}, "values": {"sites": {"Ir1": {"isomer_shift_mm_per_s": 1.3, "contact_hyperfine_field_T": null}, "Ir2": {"isomer_shift_mm_per_s": 1.64, "contact_hyperfine_field_T": null}, "Ir3": {"isomer_shift_mm_per_s": 1.62, "contact_hyperfine_field_T": null}}, "mean_isomer_shift_mm_per_s": 1.52}, "ground_state": {"method": "r²SCAN", "program": "our DFT code", "energy_above_hull_meV_per_atom": 23, "magnetic_order": "ferromagnetic", "kind_of_order_is_decided_in_this_method": false}, "notes_on_the_results": {"notes": ["The run for the nuclei lost most of the crystal's weak moments, so its values aren't those of the magnetic state.", "At Ir1, a coarser mesh of k-points changes the quadrupole splitting by 0.05 mm/s.", "So its gradient, in 10²¹ V/m², isn't given as a value: Vzz = −0.51 along c and η = 0.", "At Ir1 the calculation gives a contact hyperfine field of +46.3 T, counted as positive along the crystal's net spin moment.", "At Ir2 the quadrupole splitting comes out as 0.62 mm/s in size. That isn't given as a value, since a coarser mesh of k-points changes it by 0.16 mm/s.", "At Ir2 the calculation gives a contact hyperfine field of +18.2 T, counted as positive along the crystal's net spin moment.", "At Ir3 the calculation gives a contact hyperfine field of +23.2 T, counted as positive along the crystal's net spin moment.", "By Löwdin's projections, Ir1's d orbitals hold 8.13 electrons, and dxy + dx²−y² − (dxz + dyz)/2 − dz² is −0.02, with z along the axis of Vzz; Ir3's d orbitals hold 8.16 electrons, and dxy + dx²−y² − (dxz + dyz)/2 − dz² is −0.06, with z along the axis of Vzz. These counts move charge from anions to cations, so they compare only between sites with like neighbours, and to about 0.03 electron. A positive imbalance makes Vzz more positive, but uneven p orbitals, which aren't counted, often outweigh it.", "The remaining notes are on the crystal's structure and ground state.", "The crystal lies 23 meV per atom above another structure of this formula, one built by analogy with a form of Y₄Ag₃Au, in space group P4/mmm too but with its atoms arranged differently.", "The magnetic order is undecided, since the lowest states are too close to rank with confidence. DFT often gives a metal weak moments that the real one lacks, so this one's may not be real."]}, "run_times": {"this_property": ["Our DFT code, r²SCAN single point with electric field gradients, 2 runs (8 atoms, spin-polarised, 800 eV cutoff): 2.3 min (2,304 k-points) and 3.2 min (1,134 k-points) on 16 vCPUs.", "Our DFT code, r²SCAN single point (8 atoms, 490 k-points, spin-polarised): 99 s on 4 vCPUs (Intel Xeon).", "Together these used 95 vCPU-minutes."]}}